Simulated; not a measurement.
{"material": "amorphous Y₀.₈Sr₀.₂O₁.₀₂N₀.₂₅ on GaN", "family": "amorphous insulators on GaN and silicon carbide", "design": {"channel": "GaN", "host": "Y", "guest": "Sr", "share": 0.2, "nitrogen": 0.2}, "what": "one periodic stack of partly crystallised Y₀.₈Sr₀.₂O₁.₀₂N₀.₂₅ and GaN(0001), with two interfaces", "formula": "Ga120Sr9Y37H18N133O54", "method": "Quenched from the melt with the learned potential PET-MAD, and partly relaxed in r²SCAN with the channel's inner planes held. The barriers use this stack's line-up, HSE06 edges for the channel, and dielectric-dependent PBE0 edges for the vibrating glass. The channel is two mirrored halves, whose backs are capped with hydrogen and face each other across a gap.", "check_against_measurements": {"summary": "Barriers for holes were compared with 18 photoemission values from three groups, mostly of simple oxides on GaN. A change of insulator within one group's values was 0.63 eV off, against 1.03 eV for predicting no change, but among the metal oxides alone it was hardly better than predicting no change. Barriers for electrons failed the same check (1.6 eV off, no better than no change), and oxynitrides, the interface's own dipole and the other properties are unchecked.", "properties": {"barrier for holes": {"bar": "missed, with an error in a change of 0.63 eV, where 0.5 was allowed and predicting no change gives 1.03", "least_change_taken_as_resolved": "0.65 eV"}}, "failed": {"barrier for electrons": "an error in a change of 1.63 eV, against a bar of 0.50 and 1.60 for predicting no change"}}, "known_limit": "Against 12 measured cases on GaN and SiC, ten of this method's conduction edges were within about 0.8 eV, as often high as low. MgO's was about 3 eV too low, and that of an oxide of Al and Ti 1.5 eV too high. So a change in the barrier for electrons between insulators was no better than predicting none.", "caveats": ["By our own rule, a cell is partly crystallised if its cations' strongest Bragg peak is over half a perfect crystal's. Glassy ones have 0.15 to 0.4 of it, and some lie between.", "The hybrid's gaps of these glasses can miss those of real films by about 2 eV either way. Silica's is 9.9 eV against a measured 8.9 (Afanas'ev and Stesmans, 2000), and MgO's barriers on GaN are 2.3 eV for holes and 0.1 for electrons, against a measured 1.2 and 2.8 (Supardan and colleagues, 2019)."], "quench_ps": 13.8, "partly_crystallised": true, "strongest_bragg_peak_of_the_cations": 0.64, "barriers_ev": {"electrons": 0.684, "holes": -0.243}, "r2scan_gap_at_one_k_point_ev": 0.356, "largest_force_left_ev_angstrom": 0.485, "structure_from_learned_potential": {"lattice_angstrom": [[9.567, 5.524, 0.0], [-9.567, 5.524, 0.0], [0.0, 0.0, 48.567]], "sites_fractional": [["Ga", 0.0044, 0.4981, 0.5777], ["Ga", 0.1615, 0.8182, 0.5777], ["Ga", 0.021, 0.0079, 0.5786], ["Ga", 0.161, 0.3342, 0.5764], ["Ga", 0.3548, 0.6749, 0.5793], ["Ga", 0.3456, 0.1651, 0.5786], ["Ga", 0.4927, 0.4874, 0.5797], ["Ga", 0.6719, 0.8441, 0.5773], ["Ga", 0.5005, 0.0043, 0.5694], ["Ga", 0.6816, 0.3443, 0.5776], ["Ga", 0.8308, 0.6815, 0.5783], ["Ga", 0.8274, 0.1474, 0.5777], ["N", 0.1777, 0.6615, 0.565], ["N", 0.3267, 0.9911, 0.5639], ["N", 0.1817, 0.1749, 0.5649], ["N", 0.3348, 0.4994, 0.5653], ["N", 0.5099, 0.8425, 0.5625], ["N", 0.5087, 0.3333, 0.5648], ["N", 0.6564, 0.6656, 0.5663], ["N", 0.8463, 0.9939, 0.5634], ["N", 0.6707, 0.1708, 0.5643], ["N", 0.8433, 0.5156, 0.5651], ["N", 0.0048, 0.8352, 0.5647], ["N", 0.9886, 0.3244, 0.5639], ["Ga", 0.1683, 0.6657, 0.5246], ["Ga", 0.3301, 0.9989, 0.5232], ["Ga", 0.1684, 0.1676, 0.5244], ["Ga", 0.3338, 0.5, 0.5247], ["Ga", 0.5007, 0.8321, 0.5225], ["Ga", 0.5009, 0.3336, 0.5245], ["Ga", 0.665, 0.6659, 0.5248], ["Ga", 0.8353, 0.9992, 0.5236], ["Ga", 0.6696, 0.1696, 0.5233], ["Ga", 0.8354, 0.503, 0.5246], ["Ga", 0.0002, 0.8337, 0.5243], ["Ga", 0.9985, 0.3325, 0.524], ["N", 0.0, 0.5, 0.5111], ["N", 0.1667, 0.8333, 0.5111], ["N", 0.0, 0.0, 0.5111], ["N", 0.1667, 0.3333, 0.5111], ["N", 0.3333, 0.6667, 0.5111], ["N", 0.3333, 0.1667, 0.5111], ["N", 0.5, 0.5, 0.5111], ["N", 0.6667, 0.8333, 0.5111], ["N", 0.5, 0.0, 0.5111], ["N", 0.6667, 0.3333, 0.5111], ["N", 0.8333, 0.6667, 0.5111], ["N", 0.8333, 0.1667, 0.5111], ["Ga", 0.0, 0.5, 0.4708], ["Ga", 0.1667, 0.8333, 0.4708], ["Ga", 0.0, 0.0, 0.4708], ["Ga", 0.1667, 0.3333, 0.4708], ["Ga", 0.3333, 0.6667, 0.4708], ["Ga", 0.3333, 0.1667, 0.4708], ["Ga", 0.5, 0.5, 0.4708], ["Ga", 0.6667, 0.8333, 0.4708], ["Ga", 0.5, 0.0, 0.4708], ["Ga", 0.6667, 0.3333, 0.4708], ["Ga", 0.8333, 0.6667, 0.4708], ["Ga", 0.8333, 0.1667, 0.4708], ["N", 0.1667, 0.6667, 0.4576], ["N", 0.3333, 1.0, 0.4576], ["N", 0.1667, 0.1667, 0.4576], ["N", 0.3333, 0.5, 0.4576], ["N", 0.5, 0.8333, 0.4576], ["N", 0.5, 0.3333, 0.4576], ["N", 0.6667, 0.6667, 0.4576], ["N", 0.8333, 1.0, 0.4576], ["N", 0.6667, 0.1667, 0.4576], ["N", 0.8333, 0.5, 0.4576], ["N", 0.0, 0.8333, 0.4576], ["N", 1.0, 0.3333, 0.4576], ["Ga", 0.1667, 0.6667, 0.4173], ["Ga", 0.3333, 1.0, 0.4173], ["Ga", 0.1667, 0.1667, 0.4173], ["Ga", 0.3333, 0.5, 0.4173], ["Ga", 0.5, 0.8333, 0.4173], ["Ga", 0.5, 0.3333, 0.4173], ["Ga", 0.6667, 0.6667, 0.4173], ["Ga", 0.8333, 1.0, 0.4173], ["Ga", 0.6667, 0.1667, 0.4173], ["Ga", 0.8333, 0.5, 0.4173], ["Ga", 0.0, 0.8333, 0.4173], ["Ga", 1.0, 0.3333, 0.4173], ["N", 0.0, 0.5, 0.4041], ["N", 0.1667, 0.8333, 0.4041], ["N", 0.0, 0.0, 0.4041], ["N", 0.1667, 0.3333, 0.4041], ["N", 0.3333, 0.6667, 0.4041], ["N", 0.3333, 0.1667, 0.4041], ["N", 0.5, 0.5, 0.4041], ["N", 0.6667, 0.8333, 0.4041], ["N", 0.5, 0.0, 0.4041], ["N", 0.6667, 0.3333, 0.4041], ["N", 0.8333, 0.6667, 0.4041], ["N", 0.8333, 0.1667, 0.4041], ["Ga", 0.0, 0.5, 0.3638], ["Ga", 0.1667, 0.8333, 0.3638], ["Ga", 0.0, 0.0, 0.3638], ["Ga", 0.1667, 0.3333, 0.3638], ["Ga", 0.3333, 0.6667, 0.3638], ["Ga", 0.3333, 0.1667, 0.3638], ["Ga", 0.5, 0.5, 0.3638], ["Ga", 0.6667, 0.8333, 0.3638], ["Ga", 0.5, 0.0, 0.3638], ["Ga", 0.6667, 0.3333, 0.3638], ["Ga", 0.8333, 0.6667, 0.3638], ["Ga", 0.8333, 0.1667, 0.3638], ["N", 0.1667, 0.6667, 0.3506], ["N", 0.3333, 1.0, 0.3506], ["N", 0.1667, 0.1667, 0.3506], ["N", 0.3333, 0.5, 0.3506], ["N", 0.5, 0.8333, 0.3506], ["N", 0.5, 0.3333, 0.3506], ["N", 0.6667, 0.6667, 0.3506], ["N", 0.8333, 1.0, 0.3506], ["N", 0.6667, 0.1667, 0.3506], ["N", 0.8333, 0.5, 0.3506], ["N", 0.0, 0.8333, 0.3506], ["N", 1.0, 0.3333, 0.3506], ["H", 0.3333, 1.0, 0.3296], ["H", 0.1667, 0.1667, 0.3296], ["H", 0.3333, 0.5, 0.3296], ["H", 0.5, 0.8333, 0.3296], ["H", 0.6667, 0.6667, 0.3296], ["H", 0.6667, 0.1667, 0.3296], ["H", 0.8333, 0.5, 0.3296], ["H", 0.0, 0.8333, 0.3296], ["H", 1.0, 0.3333, 0.3296], ["Ga", 0.9996, 0.5054, 0.9977], ["Ga", 0.1599, 0.826, 0.0009], ["Ga", 0.0007, 0.9996, 0.9996], ["Ga", 0.1617, 0.335, 0.0079], ["Ga", 0.3367, 0.6679, 0.0], ["Ga", 0.3317, 0.1651, 0.0106], ["Ga", 0.4845, 0.4859, 0.998], ["Ga", 0.6651, 0.8427, 0.0018], ["Ga", 0.4945, 0.0032, 0.9995], ["Ga", 0.6697, 0.3353, 0.0071], ["Ga", 0.8232, 0.6707, 0.9964], ["Ga", 0.8324, 0.1701, 0.9957], ["N", 0.1667, 0.6631, 0.0131], ["N", 0.3261, 0.9958, 0.0145], ["N", 0.1653, 0.1685, 0.0142], ["N", 0.3309, 0.4984, 0.0141], ["N", 0.4972, 0.84, 0.0138], ["N", 0.5003, 0.3328, 0.0138], ["N", 0.6533, 0.6621, 0.011], ["N", 0.8376, 0.0076, 0.0127], ["N", 0.666, 0.1662, 0.0127], ["N", 0.8326, 0.5069, 0.0119], ["N", 0.9932, 0.83, 0.0125], ["N", 0.9945, 0.3359, 0.0122], ["Ga", 0.167, 0.6657, 0.0534], ["Ga", 0.3327, 0.9959, 0.0552], ["Ga", 0.1635, 0.1651, 0.0559], ["Ga", 0.3353, 0.5023, 0.0547], ["Ga", 0.4997, 0.8339, 0.0538], ["Ga", 0.5017, 0.3364, 0.0558], ["Ga", 0.6658, 0.6665, 0.0525], ["Ga", 0.8339, 0.0014, 0.0532], ["Ga", 0.6669, 0.1642, 0.054], ["Ga", 0.8362, 0.5041, 0.0537], ["Ga", 0.9986, 0.8324, 0.0531], ["Ga", 0.9963, 0.3335, 0.0539], ["N", 0.0, 0.5, 0.0667], ["N", 0.1667, 0.8333, 0.0667], ["N", 0.0, 0.0, 0.0667], ["N", 0.1667, 0.3333, 0.0667], ["N", 0.3333, 0.6667, 0.0667], ["N", 0.3333, 0.1667, 0.0667], ["N", 0.5, 0.5, 0.0667], ["N", 0.6667, 0.8333, 0.0667], ["N", 0.5, 0.0, 0.0667], ["N", 0.6667, 0.3333, 0.0667], ["N", 0.8333, 0.6667, 0.0667], ["N", 0.8333, 0.1667, 0.0667], ["Ga", 0.0, 0.5, 0.107], ["Ga", 0.1667, 0.8333, 0.107], ["Ga", 0.0, 0.0, 0.107], ["Ga", 0.1667, 0.3333, 0.107], ["Ga", 0.3333, 0.6667, 0.107], ["Ga", 0.3333, 0.1667, 0.107], ["Ga", 0.5, 0.5, 0.107], ["Ga", 0.6667, 0.8333, 0.107], ["Ga", 0.5, 0.0, 0.107], ["Ga", 0.6667, 0.3333, 0.107], ["Ga", 0.8333, 0.6667, 0.107], ["Ga", 0.8333, 0.1667, 0.107], ["N", 0.1667, 0.6667, 0.1201], ["N", 0.3333, 1.0, 0.1201], ["N", 0.1667, 0.1667, 0.1201], ["N", 0.3333, 0.5, 0.1201], ["N", 0.5, 0.8333, 0.1201], ["N", 0.5, 0.3333, 0.1201], ["N", 0.6667, 0.6667, 0.1201], ["N", 0.8333, 1.0, 0.1201], ["N", 0.6667, 0.1667, 0.1201], ["N", 0.8333, 0.5, 0.1201], ["N", 0.0, 0.8333, 0.1201], ["N", 1.0, 0.3333, 0.1201], ["Ga", 0.1667, 0.6667, 0.1604], ["Ga", 0.3333, 1.0, 0.1604], ["Ga", 0.1667, 0.1667, 0.1604], ["Ga", 0.3333, 0.5, 0.1604], ["Ga", 0.5, 0.8333, 0.1604], ["Ga", 0.5, 0.3333, 0.1604], ["Ga", 0.6667, 0.6667, 0.1604], ["Ga", 0.8333, 1.0, 0.1604], ["Ga", 0.6667, 0.1667, 0.1604], ["Ga", 0.8333, 0.5, 0.1604], ["Ga", 0.0, 0.8333, 0.1604], ["Ga", 1.0, 0.3333, 0.1604], ["N", 0.0, 0.5, 0.1736], ["N", 0.1667, 0.8333, 0.1736], ["N", 0.0, 0.0, 0.1736], ["N", 0.1667, 0.3333, 0.1736], ["N", 0.3333, 0.6667, 0.1736], ["N", 0.3333, 0.1667, 0.1736], ["N", 0.5, 0.5, 0.1736], ["N", 0.6667, 0.8333, 0.1736], ["N", 0.5, 0.0, 0.1736], ["N", 0.6667, 0.3333, 0.1736], ["N", 0.8333, 0.6667, 0.1736], ["N", 0.8333, 0.1667, 0.1736], ["Ga", 0.0, 0.5, 0.2139], ["Ga", 0.1667, 0.8333, 0.2139], ["Ga", 0.0, 0.0, 0.2139], ["Ga", 0.1667, 0.3333, 0.2139], ["Ga", 0.3333, 0.6667, 0.2139], ["Ga", 0.3333, 0.1667, 0.2139], ["Ga", 0.5, 0.5, 0.2139], ["Ga", 0.6667, 0.8333, 0.2139], ["Ga", 0.5, 0.0, 0.2139], ["Ga", 0.6667, 0.3333, 0.2139], ["Ga", 0.8333, 0.6667, 0.2139], ["Ga", 0.8333, 0.1667, 0.2139], ["N", 0.1667, 0.6667, 0.2271], ["N", 0.3333, 1.0, 0.2271], ["N", 0.1667, 0.1667, 0.2271], ["N", 0.3333, 0.5, 0.2271], ["N", 0.5, 0.8333, 0.2271], ["N", 0.5, 0.3333, 0.2271], ["N", 0.6667, 0.6667, 0.2271], ["N", 0.8333, 1.0, 0.2271], ["N", 0.6667, 0.1667, 0.2271], ["N", 0.8333, 0.5, 0.2271], ["N", 0.0, 0.8333, 0.2271], ["N", 1.0, 0.3333, 0.2271], ["H", 0.3333, 1.0, 0.2481], ["H", 0.1667, 0.1667, 0.2481], ["H", 0.3333, 0.5, 0.2481], ["H", 0.5, 0.8333, 0.2481], ["H", 0.6667, 0.6667, 0.2481], ["H", 0.6667, 0.1667, 0.2481], ["H", 0.8333, 0.5, 0.2481], ["H", 0.0, 0.8333, 0.2481], ["H", 1.0, 0.3333, 0.2481], ["Y", 0.1266, 0.7541, 0.698], ["O", 0.0791, 0.032, 0.616], ["Y", 0.429, 0.775, 0.8777], ["O", 0.814, 0.725, 0.6163], ["O", 0.3762, 0.6699, 0.9634], ["Y", 0.7892, 0.4063, 0.6972], ["Y", 0.3466, 0.0482, 0.8759], ["O", 0.8039, 0.6791, 0.9584], ["O", 0.5331, 0.2908, 0.9193], ["O", 0.3259, 0.5902, 0.848], ["O", 0.8624, 0.0246, 0.8972], ["O", 0.1072, 0.4067, 0.7741], ["Y", 0.9893, 0.3644, 0.9306], ["O", 0.5636, 0.1794, 0.8667], ["O", 0.1988, 0.2672, 0.7242], ["Y", 0.8556, 0.0102, 0.9419], ["Y", 0.3473, 0.557, 0.7652], ["O", 0.8948, 0.2959, 0.7204], ["O", 0.2108, 0.6354, 0.7261], ["O", 0.126, 0.1016, 0.7781], ["O", 0.7239, 0.1628, 0.8273], ["O", 0.5097, 0.6063, 0.7341], ["Y", 0.3488, 0.8193, 0.939], ["Y", 0.6724, 0.1959, 0.7552], ["N", 0.4819, 0.1495, 0.7777], ["Y", 0.4649, 0.0841, 0.699], ["O", 0.1369, 0.7777, 0.6155], ["Y", 0.0174, 0.5394, 0.7548], ["O", 0.6969, 0.709, 0.8232], ["N", 0.3289, 0.8561, 0.6661], ["O", 0.0994, 0.7097, 0.7851], ["Sr", 0.2521, 0.0545, 0.9449], ["Y", 0.5486, 0.2156, 0.8211], ["Y", 0.5694, 0.9522, 0.6414], ["O", 0.8616, 0.6289, 0.8937], ["Y", 0.683, 0.4062, 0.8828], ["O", 0.1694, 0.8226, 0.9633], ["Y", 0.241, 0.6996, 0.8171], ["O", 0.6552, 0.4328, 0.8344], ["N", 0.6732, 0.1793, 0.6651], ["Sr", 0.8509, 0.604, 0.8094], ["N", 0.437, 0.7268, 0.6159], ["Sr", 0.7646, 0.7239, 0.7119], ["O", 0.294, 0.8527, 0.8496], ["O", 0.2494, 0.1521, 0.9008], ["Sr", 0.2388, 0.9619, 0.769], ["O", 0.8257, 0.1272, 0.777], ["O", 0.4687, 0.029, 0.9628], ["Sr", 0.4368, 0.3276, 0.7475], ["Sr", 0.1345, 0.4164, 0.6984], ["Sr", 0.4561, 0.7622, 0.7069], ["N", 0.1861, 0.8452, 0.9074], ["Y", 0.5116, 0.5266, 0.8339], ["O", 0.5082, 0.976, 0.9059], ["Y", 0.0644, 0.1129, 0.8765], ["O", 0.3198, 0.1701, 0.6678], ["O", 0.329, 0.1632, 0.8384], ["N", 0.6672, 0.8492, 0.667], ["O", 0.5206, 0.4771, 0.8782], ["N", 0.7728, 0.0563, 0.6139], ["Sr", 0.7587, 0.783, 0.8739], ["O", 0.0357, 0.0274, 0.9623], ["Y", 0.9198, 0.2994, 0.8078], ["Y", 0.2285, 0.2897, 0.6423], ["Y", 0.8915, 0.593, 0.6358], ["O", 0.7268, 0.3758, 0.6148], ["Y", 0.9854, 0.6825, 0.9351], ["O", 0.4453, 0.4426, 0.9604], ["Y", 0.2239, 0.6481, 0.6388], ["O", 0.0325, 0.5523, 0.8392], ["O", 0.4626, 0.4342, 0.6184], ["O", 0.0176, 0.909, 0.8612], ["Y", 0.062, 0.7402, 0.87], ["O", 0.9127, 0.9988, 0.7207], ["N", 0.8197, 0.3069, 0.9009], ["O", 0.0269, 0.8731, 0.6703], ["O", 0.1165, 0.3284, 0.613], ["O", 0.5911, 0.0085, 0.7212], ["N", 0.188, 0.7006, 0.9052], ["Y", 0.5568, 0.2985, 0.6431], ["O", 0.1568, 0.353, 0.904], ["Y", 0.791, 0.0837, 0.697], ["O", 0.6732, 0.8668, 0.9639], ["Y", 0.6314, 0.1703, 0.9318], ["O", 0.0075, 0.4946, 0.6161], ["Y", 0.1223, 0.0758, 0.699], ["O", 0.9211, 0.6174, 0.7218], ["N", 0.0035, 0.1747, 0.6654], ["Y", 0.7217, 0.1104, 0.8708], ["Y", 0.5729, 0.6613, 0.9474], ["O", 0.992, 0.5166, 0.96], ["N", 0.5972, 0.2864, 0.7198], ["O", 0.2355, 0.9717, 0.718], ["O", 0.7102, 0.5057, 0.6652], ["Sr", 0.6577, 0.9063, 0.8064], ["Y", 0.5318, 0.6293, 0.6424], ["O", 0.317, 0.514, 0.6613], ["Y", 0.1211, 0.4449, 0.866], ["N", 0.8346, 0.1862, 0.957], ["Y", 0.8995, 0.2669, 0.6351], ["O", 0.3949, 0.1368, 0.6141], ["Y", 0.0132, 0.1746, 0.7534], ["O", 0.4132, 0.7352, 0.79], ["O", 0.517, 0.6936, 0.9085], ["N", 0.0569, 0.2535, 0.8411], ["O", 0.621, 0.8915, 0.856], ["Y", 0.3819, 0.3747, 0.9115], ["O", 0.0266, 0.5614, 0.6695], ["Y", 0.8875, 0.9431, 0.6417], ["Y", 0.2144, 0.23, 0.8131], ["Y", 0.2246, 0.9685, 0.6404], ["O", 0.3883, 0.4249, 0.7947], ["O", 0.8313, 0.4047, 0.7807]]}, "structure_after_r2scan": {"lattice_angstrom": [[9.567, 5.524, 0.0], [-9.567, 5.524, 0.0], [0.0, 0.0, 48.567]], "sites_fractional": [["Ga", 0.0036, 0.4986, 0.5782], ["Ga", 0.1615, 0.8198, 0.578], ["Ga", 0.0197, 0.008, 0.5791], ["Ga", 0.1604, 0.3349, 0.5769], ["Ga", 0.3537, 0.6756, 0.5799], ["Ga", 0.3444, 0.1652, 0.5788], ["Ga", 0.4915, 0.4882, 0.5803], ["Ga", 0.6711, 0.8456, 0.5787], ["Ga", 0.4999, 0.0044, 0.5715], ["Ga", 0.6796, 0.3439, 0.578], ["Ga", 0.83, 0.6826, 0.5783], ["Ga", 0.8271, 0.1479, 0.5783], ["N", 0.1766, 0.6625, 0.5652], ["N", 0.3272, 0.9919, 0.5639], ["N", 0.1805, 0.1751, 0.565], ["N", 0.334, 0.5002, 0.5654], ["N", 0.509, 0.843, 0.5629], ["N", 0.5073, 0.334, 0.5649], ["N", 0.6553, 0.6665, 0.5664], ["N", 0.8457, 0.9944, 0.5637], ["N", 0.6696, 0.1709, 0.5644], ["N", 0.8419, 0.5159, 0.5652], ["N", 0.0046, 0.8364, 0.5646], ["N", 0.9879, 0.3254, 0.5639], ["Ga", 0.1684, 0.6659, 0.5249], ["Ga", 0.3304, 0.9988, 0.5235], ["Ga", 0.1685, 0.1678, 0.5248], ["Ga", 0.3339, 0.5003, 0.5251], ["Ga", 0.5008, 0.8326, 0.5232], ["Ga", 0.5009, 0.3339, 0.5248], ["Ga", 0.6644, 0.666, 0.5253], ["Ga", 0.8351, 0.999, 0.524], ["Ga", 0.6692, 0.1694, 0.5237], ["Ga", 0.8354, 0.5033, 0.5249], ["Ga", 0.0002, 0.8338, 0.5246], ["Ga", 0.9982, 0.3326, 0.5242], ["N", 0.0, 0.5, 0.5111], ["N", 0.1667, 0.8333, 0.5111], ["N", 0.0, 0.0, 0.5111], ["N", 0.1667, 0.3333, 0.5111], ["N", 0.3333, 0.6667, 0.5111], ["N", 0.3333, 0.1667, 0.5111], ["N", 0.5, 0.5, 0.5111], ["N", 0.6667, 0.8333, 0.5111], ["N", 0.5, 0.0, 0.5111], ["N", 0.6667, 0.3333, 0.5111], ["N", 0.8333, 0.6667, 0.5111], ["N", 0.8333, 0.1667, 0.5111], ["Ga", 0.0, 0.5, 0.4708], ["Ga", 0.1667, 0.8333, 0.4708], ["Ga", 0.0, 0.0, 0.4708], ["Ga", 0.1667, 0.3333, 0.4708], ["Ga", 0.3333, 0.6667, 0.4708], ["Ga", 0.3333, 0.1667, 0.4708], ["Ga", 0.5, 0.5, 0.4708], ["Ga", 0.6667, 0.8333, 0.4708], ["Ga", 0.5, 0.0, 0.4708], ["Ga", 0.6667, 0.3333, 0.4708], ["Ga", 0.8333, 0.6667, 0.4708], ["Ga", 0.8333, 0.1667, 0.4708], ["N", 0.1667, 0.6667, 0.4576], ["N", 0.3333, 1.0, 0.4576], ["N", 0.1667, 0.1667, 0.4576], ["N", 0.3333, 0.5, 0.4576], ["N", 0.5, 0.8333, 0.4576], ["N", 0.5, 0.3333, 0.4576], ["N", 0.6667, 0.6667, 0.4576], ["N", 0.8333, 1.0, 0.4576], ["N", 0.6667, 0.1667, 0.4576], ["N", 0.8333, 0.5, 0.4576], ["N", 0.0, 0.8333, 0.4576], ["N", 1.0, 0.3333, 0.4576], ["Ga", 0.1667, 0.6667, 0.4173], ["Ga", 0.3333, 1.0, 0.4173], ["Ga", 0.1667, 0.1667, 0.4173], ["Ga", 0.3333, 0.5, 0.4173], ["Ga", 0.5, 0.8333, 0.4173], ["Ga", 0.5, 0.3333, 0.4173], ["Ga", 0.6667, 0.6667, 0.4173], ["Ga", 0.8333, 1.0, 0.4173], ["Ga", 0.6667, 0.1667, 0.4173], ["Ga", 0.8333, 0.5, 0.4173], ["Ga", 0.0, 0.8333, 0.4173], ["Ga", 1.0, 0.3333, 0.4173], ["N", 0.0, 0.5, 0.4041], ["N", 0.1667, 0.8333, 0.4041], ["N", 0.0, 0.0, 0.4041], ["N", 0.1667, 0.3333, 0.4041], ["N", 0.3333, 0.6667, 0.4041], ["N", 0.3333, 0.1667, 0.4041], ["N", 0.5, 0.5, 0.4041], ["N", 0.6667, 0.8333, 0.4041], ["N", 0.5, 0.0, 0.4041], ["N", 0.6667, 0.3333, 0.4041], ["N", 0.8333, 0.6667, 0.4041], ["N", 0.8333, 0.1667, 0.4041], ["Ga", 0.0, 0.5, 0.3638], ["Ga", 0.1667, 0.8333, 0.3638], ["Ga", 0.0, 0.0, 0.3638], ["Ga", 0.1667, 0.3333, 0.3638], ["Ga", 0.3333, 0.6667, 0.3638], ["Ga", 0.3333, 0.1667, 0.3638], ["Ga", 0.5, 0.5, 0.3638], ["Ga", 0.6667, 0.8333, 0.3638], ["Ga", 0.5, 0.0, 0.3638], ["Ga", 0.6667, 0.3333, 0.3638], ["Ga", 0.8333, 0.6667, 0.3638], ["Ga", 0.8333, 0.1667, 0.3638], ["N", 0.1667, 0.6667, 0.3506], ["N", 0.3333, 1.0, 0.3506], ["N", 0.1667, 0.1667, 0.3506], ["N", 0.3333, 0.5, 0.3506], ["N", 0.5, 0.8333, 0.3506], ["N", 0.5, 0.3333, 0.3506], ["N", 0.6667, 0.6667, 0.3506], ["N", 0.8333, 1.0, 0.3506], ["N", 0.6667, 0.1667, 0.3506], ["N", 0.8333, 0.5, 0.3506], ["N", 0.0, 0.8333, 0.3506], ["N", 1.0, 0.3333, 0.3506], ["H", 0.3333, 1.0, 0.3296], ["H", 0.1667, 0.1667, 0.3296], ["H", 0.3333, 0.5, 0.3296], ["H", 0.5, 0.8333, 0.3296], ["H", 0.6667, 0.6667, 0.3296], ["H", 0.6667, 0.1667, 0.3296], ["H", 0.8333, 0.5, 0.3296], ["H", 0.0, 0.8333, 0.3296], ["H", 1.0, 0.3333, 0.3296], ["Ga", 0.996, 0.5023, 0.9977], ["Ga", 0.1586, 0.8237, 0.0003], ["Ga", 0.0004, 0.9986, 0.9998], ["Ga", 0.1625, 0.3331, 0.0062], ["Ga", 0.3335, 0.6653, 0.0007], ["Ga", 0.3415, 0.1698, 0.0078], ["Ga", 0.4856, 0.4859, 0.9978], ["Ga", 0.665, 0.8377, 0.0016], ["Ga", 0.4977, 0.0012, 0.9992], ["Ga", 0.6596, 0.3282, 0.993], ["Ga", 0.824, 0.6645, 0.9964], ["Ga", 0.8272, 0.1676, 0.9964], ["N", 0.1652, 0.662, 0.0133], ["N", 0.3261, 0.9954, 0.0134], ["N", 0.1691, 0.1673, 0.0134], ["N", 0.3304, 0.4972, 0.0141], ["N", 0.4971, 0.8359, 0.0138], ["N", 0.5024, 0.3378, 0.0143], ["N", 0.6548, 0.6607, 0.0112], ["N", 0.8366, 0.0041, 0.0128], ["N", 0.6636, 0.1634, 0.0129], ["N", 0.8295, 0.5009, 0.0112], ["N", 0.9941, 0.8296, 0.0127], ["N", 0.9956, 0.3337, 0.0122], ["Ga", 0.1657, 0.6649, 0.0532], ["Ga", 0.3328, 0.9969, 0.0541], ["Ga", 0.1654, 0.1653, 0.0548], ["Ga", 0.3356, 0.5017, 0.0541], ["Ga", 0.5001, 0.8346, 0.0535], ["Ga", 0.5042, 0.3372, 0.054], ["Ga", 0.6658, 0.6655, 0.0522], ["Ga", 0.8335, 0.0017, 0.0528], ["Ga", 0.6665, 0.1672, 0.0523], ["Ga", 0.8318, 0.4999, 0.0515], ["Ga", 0.9979, 0.8314, 0.0528], ["Ga", 0.996, 0.3336, 0.0533], ["N", 0.0, 0.5, 0.0667], ["N", 0.1667, 0.8333, 0.0667], ["N", 0.0, 0.0, 0.0667], ["N", 0.1667, 0.3333, 0.0667], ["N", 0.3333, 0.6667, 0.0667], ["N", 0.3333, 0.1667, 0.0667], ["N", 0.5, 0.5, 0.0667], ["N", 0.6667, 0.8333, 0.0667], ["N", 0.5, 0.0, 0.0667], ["N", 0.6667, 0.3333, 0.0667], ["N", 0.8333, 0.6667, 0.0667], ["N", 0.8333, 0.1667, 0.0667], ["Ga", 0.0, 0.5, 0.107], ["Ga", 0.1667, 0.8333, 0.107], ["Ga", 0.0, 0.0, 0.107], ["Ga", 0.1667, 0.3333, 0.107], ["Ga", 0.3333, 0.6667, 0.107], ["Ga", 0.3333, 0.1667, 0.107], ["Ga", 0.5, 0.5, 0.107], ["Ga", 0.6667, 0.8333, 0.107], ["Ga", 0.5, 0.0, 0.107], ["Ga", 0.6667, 0.3333, 0.107], ["Ga", 0.8333, 0.6667, 0.107], ["Ga", 0.8333, 0.1667, 0.107], ["N", 0.1667, 0.6667, 0.1201], ["N", 0.3333, 1.0, 0.1201], ["N", 0.1667, 0.1667, 0.1201], ["N", 0.3333, 0.5, 0.1201], ["N", 0.5, 0.8333, 0.1201], ["N", 0.5, 0.3333, 0.1201], ["N", 0.6667, 0.6667, 0.1201], ["N", 0.8333, 1.0, 0.1201], ["N", 0.6667, 0.1667, 0.1201], ["N", 0.8333, 0.5, 0.1201], ["N", 0.0, 0.8333, 0.1201], ["N", 1.0, 0.3333, 0.1201], ["Ga", 0.1667, 0.6667, 0.1604], ["Ga", 0.3333, 1.0, 0.1604], ["Ga", 0.1667, 0.1667, 0.1604], ["Ga", 0.3333, 0.5, 0.1604], ["Ga", 0.5, 0.8333, 0.1604], ["Ga", 0.5, 0.3333, 0.1604], ["Ga", 0.6667, 0.6667, 0.1604], ["Ga", 0.8333, 1.0, 0.1604], ["Ga", 0.6667, 0.1667, 0.1604], ["Ga", 0.8333, 0.5, 0.1604], ["Ga", 0.0, 0.8333, 0.1604], ["Ga", 1.0, 0.3333, 0.1604], ["N", 0.0, 0.5, 0.1736], ["N", 0.1667, 0.8333, 0.1736], ["N", 0.0, 0.0, 0.1736], ["N", 0.1667, 0.3333, 0.1736], ["N", 0.3333, 0.6667, 0.1736], ["N", 0.3333, 0.1667, 0.1736], ["N", 0.5, 0.5, 0.1736], ["N", 0.6667, 0.8333, 0.1736], ["N", 0.5, 0.0, 0.1736], ["N", 0.6667, 0.3333, 0.1736], ["N", 0.8333, 0.6667, 0.1736], ["N", 0.8333, 0.1667, 0.1736], ["Ga", 0.0, 0.5, 0.2139], ["Ga", 0.1667, 0.8333, 0.2139], ["Ga", 0.0, 0.0, 0.2139], ["Ga", 0.1667, 0.3333, 0.2139], ["Ga", 0.3333, 0.6667, 0.2139], ["Ga", 0.3333, 0.1667, 0.2139], ["Ga", 0.5, 0.5, 0.2139], ["Ga", 0.6667, 0.8333, 0.2139], ["Ga", 0.5, 0.0, 0.2139], ["Ga", 0.6667, 0.3333, 0.2139], ["Ga", 0.8333, 0.6667, 0.2139], ["Ga", 0.8333, 0.1667, 0.2139], ["N", 0.1667, 0.6667, 0.2271], ["N", 0.3333, 1.0, 0.2271], ["N", 0.1667, 0.1667, 0.2271], ["N", 0.3333, 0.5, 0.2271], ["N", 0.5, 0.8333, 0.2271], ["N", 0.5, 0.3333, 0.2271], ["N", 0.6667, 0.6667, 0.2271], ["N", 0.8333, 1.0, 0.2271], ["N", 0.6667, 0.1667, 0.2271], ["N", 0.8333, 0.5, 0.2271], ["N", 0.0, 0.8333, 0.2271], ["N", 1.0, 0.3333, 0.2271], ["H", 0.3333, 1.0, 0.2481], ["H", 0.1667, 0.1667, 0.2481], ["H", 0.3333, 0.5, 0.2481], ["H", 0.5, 0.8333, 0.2481], ["H", 0.6667, 0.6667, 0.2481], ["H", 0.6667, 0.1667, 0.2481], ["H", 0.8333, 0.5, 0.2481], ["H", 0.0, 0.8333, 0.2481], ["H", 1.0, 0.3333, 0.2481], ["Y", 0.1184, 0.7595, 0.6986], ["O", 0.0735, 0.0319, 0.6164], ["Y", 0.4182, 0.8002, 0.8754], ["O", 0.8155, 0.7267, 0.6158], ["O", 0.3677, 0.6661, 0.9642], ["Y", 0.782, 0.414, 0.6981], ["Y", 0.3558, 0.0758, 0.8795], ["O", 0.8134, 0.6794, 0.9586], ["O", 0.4951, 0.2642, 0.9153], ["O", 0.3211, 0.6072, 0.8479], ["O", 0.8563, 0.0399, 0.8975], ["O", 0.1037, 0.4187, 0.7733], ["Y", 0.9764, 0.3541, 0.9309], ["O", 0.5651, 0.2006, 0.8654], ["O", 0.1916, 0.2723, 0.7242], ["Y", 0.8499, 0.0045, 0.942], ["Y", 0.3445, 0.5646, 0.7678], ["O", 0.8888, 0.3036, 0.72], ["O", 0.2003, 0.6459, 0.7253], ["O", 0.1247, 0.1149, 0.7785], ["O", 0.7186, 0.1756, 0.8278], ["O", 0.5032, 0.614, 0.7356], ["Y", 0.3471, 0.8113, 0.9368], ["Y", 0.6661, 0.2054, 0.7563], ["N", 0.4756, 0.1605, 0.7783], ["Y", 0.4588, 0.0895, 0.7], ["O", 0.1361, 0.7818, 0.6156], ["Y", 0.0101, 0.5492, 0.7555], ["O", 0.6824, 0.7164, 0.8239], ["N", 0.3253, 0.8615, 0.6663], ["O", 0.089, 0.7191, 0.7851], ["Sr", 0.2385, 0.0388, 0.9447], ["Y", 0.5439, 0.233, 0.8219], ["Y", 0.562, 0.9517, 0.6428], ["O", 0.8578, 0.6424, 0.8924], ["Y", 0.6747, 0.4183, 0.8839], ["O", 0.1607, 0.8123, 0.9629], ["Y", 0.2316, 0.7117, 0.8172], ["O", 0.6478, 0.4494, 0.8369], ["N", 0.6686, 0.1807, 0.6652], ["Sr", 0.8408, 0.6141, 0.8106], ["N", 0.4312, 0.7277, 0.6165], ["Sr", 0.7556, 0.7317, 0.7135], ["O", 0.2888, 0.8727, 0.8483], ["O", 0.2236, 0.1453, 0.9024], ["Sr", 0.2326, 0.9709, 0.7696], ["O", 0.8208, 0.1388, 0.7773], ["O", 0.4636, 0.0079, 0.9621], ["Sr", 0.4288, 0.332, 0.7481], ["Sr", 0.1302, 0.4251, 0.6997], ["Sr", 0.4486, 0.7693, 0.7089], ["N", 0.1825, 0.8476, 0.9068], ["Y", 0.501, 0.5364, 0.8373], ["O", 0.5023, 0.9992, 0.9032], ["Y", 0.0567, 0.1292, 0.8763], ["O", 0.314, 0.1742, 0.6673], ["O", 0.3324, 0.1979, 0.8418], ["N", 0.6584, 0.8464, 0.6676], ["O", 0.5201, 0.5052, 0.8844], ["N", 0.769, 0.0575, 0.6142], ["Sr", 0.7579, 0.8003, 0.8728], ["O", 0.0324, 0.0288, 0.9626], ["Y", 0.9141, 0.3113, 0.8093], ["Y", 0.2181, 0.2903, 0.6436], ["Y", 0.8842, 0.5908, 0.636], ["O", 0.7209, 0.3755, 0.6151], ["Y", 0.9793, 0.6727, 0.9341], ["O", 0.4371, 0.4436, 0.9596], ["Y", 0.2181, 0.6527, 0.6396], ["O", 0.0262, 0.564, 0.8389], ["O", 0.4598, 0.4374, 0.6186], ["O", 0.0045, 0.9244, 0.8595], ["Y", 0.0585, 0.7615, 0.8691], ["O", 0.9069, 0.0064, 0.7213], ["N", 0.8036, 0.3186, 0.9038], ["O", 0.0221, 0.881, 0.6705], ["O", 0.1122, 0.3277, 0.6129], ["O", 0.5856, 0.0154, 0.7216], ["N", 0.178, 0.7061, 0.9026], ["Y", 0.5503, 0.2992, 0.6437], ["O", 0.1472, 0.356, 0.9034], ["Y", 0.7864, 0.093, 0.6983], ["O", 0.6707, 0.8549, 0.9639], ["Y", 0.6217, 0.1811, 0.9353], ["O", 0.0027, 0.4947, 0.6162], ["Y", 0.1146, 0.081, 0.6998], ["O", 0.9122, 0.6245, 0.7218], ["N", 0.9967, 0.1763, 0.6659], ["Y", 0.71, 0.1223, 0.8728], ["Y", 0.5467, 0.6606, 0.9447], ["O", 0.9995, 0.5133, 0.9597], ["N", 0.5895, 0.293, 0.7198], ["O", 0.2304, 0.979, 0.7182], ["O", 0.7029, 0.5057, 0.6647], ["Sr", 0.6489, 0.92, 0.8074], ["Y", 0.5214, 0.6277, 0.6439], ["O", 0.3069, 0.5142, 0.6615], ["Y", 0.1203, 0.4677, 0.8674], ["N", 0.8281, 0.1775, 0.9575], ["Y", 0.8895, 0.266, 0.6359], ["O", 0.3927, 0.1349, 0.6141], ["Y", 0.008, 0.1841, 0.7544], ["O", 0.4032, 0.7477, 0.7899], ["O", 0.4767, 0.7288, 0.9119], ["N", 0.058, 0.2768, 0.8411], ["O", 0.618, 0.9061, 0.8563], ["Y", 0.363, 0.3636, 0.9139], ["O", 0.0223, 0.5701, 0.6694], ["Y", 0.8824, 0.9439, 0.643], ["Y", 0.21, 0.2429, 0.8142], ["Y", 0.2191, 0.972, 0.6411], ["O", 0.3852, 0.4373, 0.7969], ["O", 0.8237, 0.4149, 0.781]]}, "definitions": "The barrier for holes is the channel's valence edge less the insulator's, and that for electrons is the insulator's conduction edge less the channel's. By our own rule, the glass's valence edge passes over one filled level for every 20 anions, which in oxides usually puts it 0.2 to 0.7 eV under the highest, and with nitrogen can put it further. Its conduction edge passes over up to as many empty levels that are spread over fewer than ten atoms.", "run_times": ["r²SCAN and HSE06 on the channel's crystal (4 atoms): 11 s on 16 vCPUs (Intel Xeon).", "melt, quench and vibrations of the glass with PET-MAD, 6 runs (100 atoms): 846 to 2,064 s each on 4 vCPUs (AMD EPYC, Intel Xeon).", "r²SCAN relaxation of the glass in the DFT code, 6 runs (100 atoms): 187 to 1,008 s each on 16 vCPUs (Intel Xeon).", "levels of the glass in the DFT code, once with HSE06 and twice with dielectric-dependent PBE0, 6 runs (100 atoms): 358 to 815 s each on 16 vCPUs (Intel Xeon).", "melt and quench of the insulator on the channel with PET-MAD, 10 runs (281 atoms): 1,152 to 2,495 s each on 16 vCPUs (AMD EPYC, Intel Xeon).", "r²SCAN relaxation of the stack in the DFT code, 10 runs (371 atoms): 714 to 1,581 s each on 16 vCPUs (Intel Xeon)."]}